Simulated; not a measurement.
{"material": "amorphous Nb₆₈Al₃₂ oxide", "family": "optical oxide films and glasses", "design": {"base": "Nb", "second": "Al", "second_percent": 32, "third": null, "third_percent": 0, "fourth": null, "fourth_percent": 0}, "nominal_atomic_percent": {"Al": 10.06, "Nb": 21.38, "O": 68.55}, "method": "The learned potential PET-MAD-S 1.6 cooled 6 melts of about 102 atoms (starting temperature 3300 to 3800 K) at 73 to 85 K/ps, with its pressure corrected to DFT's, to 45% of their starting temperature, and then to 300 K in a few ps. r²SCAN+rVV10 then relaxed each glass's atoms and volume at 0 K. Springs kept the hot anions from pairing. So fast a quench leaves more disorder than a real glass has, and the composition may really crystallise or unmix. VASP then calculated the cells in r²SCAN+rVV10 at one k-point, without spin. A cell counts as relaxed if no force is over 0.15 eV/Å. A learned potential proposes how the ions follow a strain or a field, and directions in which it slides are pinned. That can leave one cell's modulus a fifth too high. The moduli are Voigt's averages, an upper bound. Neighbours are counted within 1.32 times the cation's usual distance to its three nearest anions, and their means are over the cations. The mean bond length averages each kind of bond's median. The formation energy is from the elements' crystals and molecules, whose runs had their own cutoff and k-meshes, with no correction. The electrons' responses are plain r²SCAN's. The spectrum is of independent electrons on a finer mesh, with the empty bands raised by HSE06's shift. Tauc's line is fitted where α is 30,000 to 200,000 per cm, and no gap is given where it ends well below the cells' lowest transitions. The index is at 633 nm, from ε∞ in a finite field, with that spectrum's dispersion.", "check_against_measurements": {"summary": "Against measurements on dense films and bulk glasses of oxides and oxynitrides, this method's mean error, and its root-mean-square error in a change, were: density 1% low and 5% (45 cases); Young's modulus 18% low and 21% (29 cases); index 1% high and 3% (34 cases); dielectric constant κ 3% low and 37% (76 cases); Tauc gap 13% low and 23% (31 cases, and 1 with no value). Over amorphous materials of all sorts, they were 1% high and 2% for 50 bond lengths, and 1% high and 13% for 53 coordination numbers. No formation energy or thermal conductivity was compared.", "properties": {"density": {"bar": "met", "least_change_taken_as_resolved": "12%"}, "Young's modulus": {"bar": "missed, with an error in a change of 21% (23% among films), against a bar of 11% and 64% for predicting no change", "least_change_taken_as_resolved": "26%"}, "refractive index": {"bar": "missed, with an error in a change of 4.1% among films, against a bar of 3.5% and 19% for predicting no change", "least_change_taken_as_resolved": "7%"}, "dielectric constant κ": {"bar": "missed, with an error in a change of 37% (45% among films), against a bar of 15% and 90% for predicting no change", "least_change_taken_as_resolved": "57%"}, "Tauc gap": {"bar": "missed, with an error in a change of 23%, against a bar of 9% and 39% for predicting no change", "least_change_taken_as_resolved": "26%"}, "mean bond length": {"bar": "missed, with an error in a change of 2.7% among films, against a bar of 2% and 22% for predicting no change", "least_change_taken_as_resolved": "4%"}, "mean coordination number": {"bar": "missed, with an error in a change of 13% (15% among films), against a bar of 10% and 69% for predicting no change", "least_change_taken_as_resolved": "17%"}}}, "density_g_per_cm3": {"mean": 3.959, "standard_error": 0.09, "cells": 6}, "youngs_modulus_gpa": {"mean": 75.283, "standard_error": 4.446, "cells": 6}, "refractive_index": {"mean": 2.001, "standard_error": 0.035, "cells": 4}, "static_dielectric_constant": {"mean": 16.241, "standard_error": 0.656, "cells": 4}, "tauc_gap_ev": {"mean": 4.31, "standard_error": 0.088, "cells": 4}, "mean_coordination": {"mean": 5.172, "standard_error": 0.061, "cells": 6}, "mean_bond_length_angstrom": {"mean": 1.908, "standard_error": 0.006, "cells": 6}, "formation_energy_ev_per_atom": {"mean": -2.929, "standard_error": 0.006, "cells": 6}, "reuss_lower_bound_on_youngs_modulus_gpa": 66.518, "neighbours": {"Al": {"O": {"number": 4.492, "median_distance_angstrom": 1.79}}, "Nb": {"O": {"number": 5.489, "median_distance_angstrom": 1.952}}, "O": {"Al": {"number": 0.654, "median_distance_angstrom": 1.79}, "Nb": {"number": 1.716, "median_distance_angstrom": 1.952}}}, "spectrum": {"note": "Near and below the gap it includes the defect states that so fast a quench leaves.", "photon_energy_ev": [3.3, 3.8, 4.3, 4.8, 5.3, 5.8, 6.3, 6.8, 7.3], "epsilon_2": [0.0, 0.018, 0.045, 0.541, 2.059, 3.806, 4.71, 4.787, 4.399]}, "notes_on_the_results": {"remarks": ["HSE06's highest filled and lowest empty levels at Γ, which may be a defect's, lie 3.60, 4.19, 3.90, 4.52 eV apart in the cells. It puts the six levels on each side of the gap 1.09 eV further apart, on average, than r²SCAN does.", "Tauc's line is fitted to the cells' mean r²SCAN spectrum of independent electrons, raised by that much, where α is 30,000 to 200,000 cm⁻¹. α first reaches 10,000 cm⁻¹ at 4.45 eV and 100,000 cm⁻¹ at 5.00 eV.", "The cells' own indices are 2.070, 2.020, 2.009, 1.900, and those cells' mean density is 3.960 g/cm³."]}, "run_times": ["melt and quench on the learned potential PET-MAD-S 1.6 (with VASP's single points, to correct its pressure), 6 runs (101 to 102 atoms): 6,811 to 16,386 s each on 4 vCPUs (AMD EPYC).", "r²SCAN+rVV10 relaxation in VASP, 6 runs (101 to 102 atoms): 446 to 1,905 s each on 16 vCPUs (AMD EPYC, Intel Xeon).", "r²SCAN response to a field in VASP, 4 runs (101 to 102 atoms): 2,357 to 4,189 s each on 16 vCPUs (AMD EPYC).", "r²SCAN+rVV10 force constants in VASP, 4 runs (101 to 102 atoms): 548 to 1,974 s each on 16 vCPUs (AMD EPYC).", "r²SCAN+rVV10 elastic constants in VASP, 6 runs (101 to 102 atoms): 969 to 2,019 s each on 16 vCPUs (AMD EPYC, Intel Xeon).", "HSE06 levels in VASP, 4 runs (101 to 102 atoms): 209 to 569 s each on 16 vCPUs (AMD EPYC).", "r²SCAN optical spectrum in VASP, 4 runs (101 to 102 atoms): 698 to 1,546 s each on 16 vCPUs (AMD EPYC, Intel Xeon)."]}